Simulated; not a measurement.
{"formula": "BaIn2As2", "space_group": "P2_1/m", "property": "band gap under pressure", "method": {"name": "r²SCAN+rVV10, from cells of slightly less and more volume with the shape and atoms relaxed, at 0 K", "program": "dft", "known_error": "In our tests of r²SCAN on nine mostly stiff crystals without moments, the gap's dE/d ln V was on average 1.0 eV from the measured one and its dE/dP 7 meV per GPa, though a soft crystal's error per GPa can be many times that."}, "caution": "The crystal's structure or ground state is in some doubt; see the notes after the results.", "structure": {"cell": {"a": 10.168, "b": 4.316, "c": 13.358, "beta": 95.18}, "sites": [["Ba", "2e", 0.0525, 0.25, 0.3419], ["Ba", "2e", 0.6525, 0.25, 0.9075], ["In", "2e", 0.0484, 0.25, 0.9027], ["In", "2e", 0.2628, 0.25, 0.7818], ["In", "2e", 0.4596, 0.25, 0.3364], ["In", "2e", 0.6868, 0.25, 0.467], ["As", "2e", 0.1156, 0.25, 0.104], ["As", "2e", 0.1707, 0.25, 0.5857], ["As", "2e", 0.5854, 0.25, 0.1609], ["As", "2e", 0.7018, 0.25, 0.6679]], "relaxed_in": "r²SCAN+rVV10", "starting_structure": "a guess, made by putting other elements into another crystal's structure, and relaxing or resizing it with learned potentials"}, "values": {"gap_slope_with_pressure_meV_per_GPa": 43.6, "gap_slope_with_log_volume_eV": -1.77, "least_direct_gap_slope_with_log_volume_eV": -2.01, "hydrostatic_bulk_modulus_GPa": 40.5}, "ground_state": {"method": "r²SCAN+rVV10", "program": "dft", "energy_above_hull_meV_per_atom": 0, "band_gap_eV": 0.4, "magnetic_order": "none"}, "notes_on_the_results": {"notes": ["With 1% less and more volume (steps of 0.01 in ln V), and the shape and atoms relaxed, the pressure changes by +0.41 and −0.40 GPa, which is a bulk modulus of 40.5 GPa. Each 1% of volume changes a by 0.36%, b by 0.25% and c by 0.36%, and the angles too.", "The r²SCAN+rVV10 gap changes by +17 meV when squeezed and by −18 meV when stretched, so dE/d ln V is −1.77 eV and dE/dP is 43.6 meV per GPa.", "The least direct gap changes by +20 meV when squeezed and by −20 meV when stretched, so its dE/d ln V is −2.01 eV and its dE/dP is 49.6 meV per GPa.", "The remaining notes are on the crystal's structure and ground state.", "In r²SCAN+rVV10, a gap as narrow as this crystal's is often half the real one, or less."]}, "run_times": {"this_property": ["r²SCAN+rVV10 relaxation in a fixed cell, 7 runs (20 atoms, 72 k-points): from 28 s (1 step) to 76 s (5 steps) on 16 vCPUs, summing to 6.0 min.", "r²SCAN+rVV10 single point with band energies, 3 runs (20 atoms, 48 k-points, bands at 52 k-points): 15 to 40 s each on 16 vCPUs, summing to 88 s.", "Together these used 2.0 vCPU-hours."]}}